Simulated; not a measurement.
{"formula": "BaPdCr2O8", "space_group": "P-3", "property": "magnetic ground state among collinear orders", "method": {"name": "r²SCAN", "program": "dft", "known_error": "On insulators without a U in our tests, it told rightly whether a magnet has a net moment or is an antiferromagnet in 124 of 135, missed measured ordered moments by 0.4 μB on average, and gave an order to 9 of 22 that really have none. Its competing phases and elements may have used one too. Put on one zero, their energies agreed within 0.13 meV per atom in nine of ten, but about one magnetic run in fifty ended in another state."}, "notes": ["The moments are spins alone, and a site's is that within a sphere whose radius is about 0.4 of its atom's shortest bond.", "A label such as O2 counts that element's sites, in the structure's order."], "caution": "Some of these results are doubtful; see the notes after them.", "structure": {"cell": {"a": 5.247, "c": 7.489}, "sites": [["Ba", "1a", 0, 0, 0], ["Pd", "1b", 0, 0, 0.5], ["Cr", "2d", "1/3", "2/3", 0.2526], ["O", "2d", "1/3", "2/3", 0.0343], ["O", "6g", 0.0697, 0.3399, 0.3181]], "relaxed_in": "r²SCAN", "starting_structure": "a calculated one from the Alexandria database"}, "values": {"magnetic_order": "ferromagnetic", "kind_of_order_is_decided_in_this_method": false, "net_moment_μB_per_formula_unit": 2.0, "magnetisation_T": 0.13, "site_moments_μB": {"Pd": 1.15, "Cr": 0.12, "O2": 0.06}, "list_of_orders": [{"order": "spins opposed in none of the Pd–Pd pairs at 5.25 Å and all at 7.49 Å", "energy_meV_per_magnetic_atom": -0.1}, {"order": "parallel spins", "energy_meV_per_magnetic_atom": 0}, {"order": "spins opposed in 1/3 of the Pd–Pd pairs at 5.25 Å and all at 7.49 Å", "energy_meV_per_magnetic_atom": 7.8}, {"order": "spins opposed in 2/3 of the Pd–Pd pairs at 5.25 Å and all at 7.49 Å", "energy_meV_per_magnetic_atom": 16.8}]}, "ground_state": {"method": "r²SCAN", "program": "dft", "energy_above_hull_meV_per_atom": 40}, "notes_on_the_results": {"notes": ["By their coarse meshes of k-points, the list's energies can be several meV off.", "The magnetic order is undecided, since the lowest states are too close to rank with confidence. One of them has opposed spins and no net moment, and the values are for another.", "No state is clearly lower than this one, of those found from six collinear starts. The list's distances and energies, per Pd, are from rougher runs with fewer k-points, on the structure relaxed from parallel spins. With the full k-points, and relaxed only where that promised a gain, the best other state lies 0.1 meV per Pd lower. That is so slight that parallel spins are shown by convention. The gap depends on the order: in r²SCAN and on the same k-points, another state, with opposed spins and no net moment, has a gap that is 0.06 eV wider. The list leaves out further states, from +16.9 up.", "Without a U, the gap in r²SCAN of a compound with moments on an open d shell can be several times too narrow."]}}